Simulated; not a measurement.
{"formula": "Rh2Ga", "space_group": "P6_3/mmc", "property": "optical response and colour of a metal", "method": {"name": "r²SCAN", "program": "dft", "known_error": "In our tests on 21 metals, its reflectance near 633 nm missed the measured one by 4 percentage points in the median, but by 19 to 28 in copper, TiN and AuAl₂, and in an earlier test by 38 in VN."}, "notes": ["The spectrum is that of independent particles, without local fields or spin–orbit coupling. The free electrons' damping isn't calculated, but taken as 0.1 eV. The transitions between bands are smeared by 0.1 eV, and their lifetimes, which would smooth peaks and dips, are left out.", "A reflectance is a flat surface's at normal incidence, and the colour is that of its mirror reflection in daylight. They and ε are means over polarisations. The film is free-standing and has that mean ε, and the sunlight is AM1.5G. The sphere is far smaller than the wavelength, and a value for a range is a mean over photon energy. The dip is the lowest clear local minimum from 390 to 750 nm, and its place is only rough.", "The lowest plasmon is taken as the first energy at which ε₁ rises through zero with an ε₂ under 2, or under 5 if that zero is sharp. The strongest peak of energy loss can lie far higher. Over 8 eV ε₁ often grazes zero, so the plasmon can be many eV wide, and another zero could have counted. Its energy hasn't been tested against measurement."], "caution": "The crystal's structure or ground state is in some doubt; see the notes after the results.", "values": {"unscreened_plasma_energy_of_free_electrons_eV": 5.01, "least_unscreened_plasma_energy_over_polarisations_eV": 4.02, "polarisation_of_plasmon_and_onset": "along c", "lowest_plasmon_eV": 16.48, "interband_onset_eV": null, "reflectance_percent": {"450 nm": 63, "550 nm": 65, "633 nm": 61, "650 nm": 60}, "permittivity_at_633_nm": {"ε1": -1.5, "ε2": 30}, "dip_in_reflectance": {"wavelength_nm": 690, "reflectance_percent": 58}, "interband_ε2": {"0.5 eV": 55, "0.75 eV": 44, "1 eV": 42, "1.25 eV": 39, "1.5 eV": 28, "2 eV": 30, "3 eV": 10, "5 eV": 7.5}, "plasmonic_quality_−ε1/ε2_at_633_nm": 0.05, "colour_CIELAB": {"L*": 84, "a*": -3, "b*": 1, "C*": 3}, "sunlight_absorbed_by_an_opaque_piece_percent": 35, "daylight_through_a_10_nm_film_percent": 16, "width_of_hyperbolic_range_eV": 0.0, "absorption_of_a_small_sphere_in_water_um2_per_um3": {"400 to 700 nm": 15, "700 to 1350 nm": 4.4}, "mean_interband_ε2_from_800_to_2500_nm": 40}, "structure": {"cell": {"a": 4.294, "c": 5.202}, "sites": [["Rh", "2a", 0, 0, 0], ["Rh", "2c", "1/3", "2/3", 0.25], ["Ga", "2d", "1/3", "2/3", 0.75]], "relaxed_in": "r²SCAN", "starting_structure": "a calculated one from the Alexandria database"}, "ground_state": {"method": "r²SCAN", "program": "dft", "energy_above_hull_meV_per_atom": 67, "magnetic_order": "none"}, "notes_on_the_results": {"notes": ["The free electrons' plasma energy is 5.01 eV (4.0 across c and 6.5 along c). The plasmon is given for light polarised along c, where the crystal conducts best. That polarisation's ε₁ first rises through zero at 4.35 eV, but with an ε₂ of 6.2 that is too damped to count as a plasmon. The lowest zero that is sharp, or has little loss, is the plasmon at 16.48 eV.", "For light polarised along c, the ε₂ of the transitions between bands is already over 1 at 0.3 eV, the lowest energy that is looked at, so no onset is given. A clear window, in which it stays under 1 just above the plasmon, is looked for only where the plasmon lies under 5 eV.", "At 633 nm, depending on the polarisation, it reflects 62% across c and 59% along c, a contrast of 2 points by the unrounded values.", "The absorption of a small sphere of it in water has no strong, clear peak between 0.5 and 5 eV, but rises to 65 μm² per μm³ by 5 eV. The sphere's plasmon needs ε₁ near −3.5 and a small ε₂.", "From 4.35 eV to 5.16 eV, ε₁ is negative for one polarisation and positive for another, and that is the widest of several such stretches. But to count as hyperbolic it has to be larger in size than ε₂ in both, and no such range is 0.05 eV wide. Within that stretch it comes nearest at 4.84 eV, where ε is −1.5 + 6.5i across c and 2.9 + 9.4i along c.", "The remaining notes are on the crystal's structure and ground state.", "The crystal lies 67 meV per atom above another structure of this formula, one from Alexandria in space group Pnma."]}, "run_times": {"this_property": ["r²SCAN single point with independent-particle optics (6 atoms, 900 k-points, 96 bands, k·p interpolation between the k-points): 71 s on 4 vCPUs (Intel Xeon)."]}}